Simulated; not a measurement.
{"formula": "TaO2F", "space_group": "Imma", "property": "Seebeck coefficient against doping and temperature", "of": {"carriers": "holes"}, "method": {"name": "Boltzmann equation at a constant relaxation time, on r²SCAN's bands with spin–orbit coupling", "program": "The DFT code and BoltzTraP2 26.3.1", "known_error": "In our only tests with gaps over 1 eV in r²SCAN, on three oxides and TiCoSb, whose gaps reach 2.2 eV, it fell short of all 14 measured coefficients, typically by a third."}, "notes": ["BoltzTraP2 interpolated the bands from 388 k-points that symmetry leaves distinct, and misses further points near the edges by about 1 meV.", "Each mass is that of one parabolic band with as many holes and the same conductivity or Seebeck coefficient.", "The values without an axis are for grains of all orientations side by side.", "While one sign of carrier conducts, the coefficient depends on how the relaxation time changes with energy, and not on its length. The second set of values has scattering in proportion to the density of states, which in doped crystals missed measurements by more, nearly always falling short, and sometimes had the wrong sign.", "Doping only moves the Fermi level in the static crystal's bands, which is crude at 10²¹ per cm³. Phonon drag and polarons are left out, and whether the crystal can be so doped or so heated isn't calculated.", "The remaining notes are on the crystal's structure and ground state.", "In a wide-gap oxide of Ti, V, Nb, Ta, Mo or W, the gap in r²SCAN is typically 0 to 15% below the measured edge of absorption, by our tests.", "With spin–orbit coupling a gap in r²SCAN is usually too narrow, so it needn't be nearer the real one than the gap without."], "caution": "Some of these results are doubtful; see the notes after them.", "values": {"net_doping_per_cm3": [1e+18, 1e+19, 1e+20, 1e+21], "seebeck_coefficient_microvolt_per_K": {"300 K": [700, 501, 303, 113], "600 K": [765, 566, 368, 174], "900 K": [804, 606, 407, 212]}, "seebeck_coefficient_with_scattering_by_density_of_states_microvolt_per_K": {"300 K": [662, 464, 272, 96], "600 K": [737, 539, 341, 148], "900 K": [775, 577, 379, 183]}, "seebeck_coefficient_by_axis_microvolt_per_K": {"a": {"300 K": [702, 504, 306, 116], "600 K": [766, 568, 370, 174], "900 K": [803, 604, 406, 209]}, "b": {"300 K": [694, 496, 298, 108], "600 K": [760, 562, 364, 171], "900 K": [804, 606, 408, 213]}, "c": {"300 K": [703, 505, 307, 117], "600 K": [768, 570, 372, 177], "900 K": [805, 607, 409, 212]}}, "conductivity_over_relaxation_time_1e18_per_ohm_m_s": {"300 K": [0.019, 0.19, 1.9, 18], "600 K": [0.017, 0.17, 1.7, 16], "900 K": [0.015, 0.15, 1.5, 14]}, "conductivity_over_relaxation_time_by_axis_1e18_per_ohm_m_s": {"a": {"300 K": [0.017, 0.17, 1.7, 16], "600 K": [0.015, 0.15, 1.5, 15], "900 K": [0.014, 0.14, 1.4, 13]}, "b": {"300 K": [0.022, 0.22, 2.2, 20], "600 K": [0.019, 0.19, 1.9, 18], "900 K": [0.017, 0.17, 1.7, 16]}, "c": {"300 K": [0.017, 0.17, 1.7, 17], "600 K": [0.016, 0.16, 1.6, 15], "900 K": [0.014, 0.14, 1.4, 13]}}, "fermi_level_below_the_valence_band_top_eV": {"300 K": [-0.14, -0.08, -0.02, 0.06], "600 K": [-0.34, -0.22, -0.1, 0.04], "900 K": [-0.56, -0.38, -0.2, 0.0]}, "conductivity_mass_in_electron_masses": {"300 K": [1.5, 1.5, 1.5, 1.6], "600 K": [1.7, 1.7, 1.7, 1.8], "900 K": [1.9, 1.9, 1.9, 2.0]}, "seebeck_mass_in_electron_masses": {"300 K": [4.9, 4.9, 4.9, 4.2], "600 K": [4.1, 4.1, 4.1, 3.8], "900 K": [3.7, 3.7, 3.7, 3.5]}, "highest_power_factor_over_relaxation_time_1e10_W_per_m_K2_s": {"300 K": 26, "600 K": 47, "900 K": 63}, "doping_at_that_power_factor_per_cm3": {"300 K": 5e+20, "600 K": 1e+21, "900 K": 1e+21}, "seebeck_coefficient_at_that_power_factor_microvolt_per_K": {"300 K": 168, "600 K": 174, "900 K": 212}, "gap_of_these_bands_eV": 2.92}, "structure": {"cell": {"a": 5.615, "b": 7.666, "c": 5.637}, "sites": [["Ta", "4e", 0, 0.25, 0.0288], ["O", "4a", 0, 0, 0], ["O", "4c", 0.25, 0.25, 0.25], ["F", "4d", 0.25, 0.25, 0.75]], "relaxed_in": "r²SCAN", "starting_structure": "a calculated one from the Open Quantum Materials Database"}, "ground_state": {"method": "r²SCAN", "program": "dft", "energy_above_hull_meV_per_atom": 38, "magnetic_order": "none"}, "notes_on_the_results": {"notes": ["The bands have a gap of 2.92 eV, against a gap of 3.04 eV without spin–orbit coupling.", "Within 0.3 eV of their top, the valence bands have maxima at Γ (one valley) and at Γ (one valley, 0.03 eV lower).", "The highest power factor is sought among the dopings of 10¹⁷ to 10²¹ per cm³ that give the coefficient the carriers' own sign, and leave the Fermi level within 0.5 eV of the gap. At 600 and 900 K it is still rising at one of those limits.", "The remaining notes are on the crystal's structure and ground state.", "The crystal lies 38 meV per atom above another structure of this formula, one from our own calculations in space group P3_121."]}, "run_times": {"this_property": ["r²SCAN+SOC single point with band energies, 3 runs (8 atoms, 4×4×4 k-mesh): from 7 s (bands at 58 k-points) to 16 s (bands at 220 k-points) on 16 vCPUs (AMD EPYC), summing to 35 s.", "BoltzTraP2, band interpolation and Boltzmann transport (8 atoms, 9 bands, 388 irreducible k-points): 10 s on 4 vCPUs (AMD EPYC).", "BoltzTraP2, band interpolation and search for valleys (8 atoms, 9 bands, 388 irreducible k-points): 4 s on 4 vCPUs (AMD EPYC).", "Together these used 10 vCPU-minutes."]}}